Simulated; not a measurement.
{"formula": "ScZr2Ag6", "space_group": "R-3m", "property": "Bader charges", "method": {"name": "r²SCAN, with Bader's analysis of the density", "program": "our DFT code", "known_error": "In our tests on over 100 crystals, our DFT code's and VASP's mean charges of an element differed by 0.01 e in the median, and by about 0.3 e at most, in perchlorates, where our DFT code's match a calculation with all the electrons."}, "notes": ["A Bader charge is not an oxidation state: in a salt it's usually smaller, and in an alloy it also counts how the atoms share the space.", "Our own script averages the atoms' charges, and gives any maximum of the density on a bond between two like atoms of a non-metal or metalloid to those atoms.", "Electrons between the atoms, as in an electride, count as an atom's unless the density has a maximum there."], "caution": "The crystal's structure or ground state is in some doubt; see the notes after the results.", "values": {"mean_charges_e": {"Sc": 1.46, "Zr": 1.2, "Ag": -0.64}, "mean_basin_volumes_Å3": {"Sc": 12.2, "Zr": 16.5, "Ag": 20.6}}, "structure": {"cell": {"a": 8.199, "c": 8.715}, "sites": [["Sc", "3a", 0, 0, 0], ["Zr", "6c", 0, 0, 0.3392], ["Ag", "18g", 0.3343, 0, 0.5]], "relaxed_in": "r²SCAN", "starting_structure": "a calculated one from the Alexandria database"}, "ground_state": {"method": "r²SCAN", "program": "our DFT code", "energy_above_hull_meV_per_atom": 84, "magnetic_order": "antiferromagnetic", "kind_of_order_is_decided_in_this_method": false}, "notes_on_the_results": {"notes": ["The remaining notes are on the crystal's structure and ground state.", "The magnetic order is undecided, since the lowest states are too close to rank with confidence. DFT often gives a metal weak moments that the real one lacks, so this one's may not be real."]}, "run_times": {"this_property": ["Our DFT code, r²SCAN single point with Bader charges (18 atoms, 7×7×7 k-mesh, spin-polarised): 34 s on 16 vCPUs (AMD EPYC)."]}}